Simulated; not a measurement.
{"formula": "Ni6AlSb", "space_group": "P4/mmm", "property": "plasma frequency and Fermi velocity", "method": {"name": "r²SCAN", "program": "The DFT code and BoltzTraP2 26.3.1", "known_error": "In our tests on 28 metals, its plasma frequencies missed the measured ones by 13% in the median and were mostly too high, most of all in the magnets Fe and FeSn, at 1.7 and 2.6 times the measured."}, "notes": ["BoltzTraP2 interpolated the bands from 128 irreducible k-points. The sums over the Fermi surface are at 300 K, without spin–orbit coupling. The plasma frequency is Drude's, unscreened. All electrons are taken to have one mean free path λ, which isn't calculated. Correlations that make electrons heavier are left out.", "These are the figures of the magnetic order that is given, and can change much with that order."], "caution": "The crystal's structure or ground state is in some doubt; see the notes after the results.", "structure": {"cell": {"a": 3.614, "c": 7.193}, "sites": [["Ni", "1a", 0, 0, 0], ["Ni", "1b", 0, 0, 0.5], ["Ni", "4i", 0, 0.5, 0.2389], ["Al", "1c", 0.5, 0.5, 0], ["Sb", "1d", 0.5, 0.5, 0.5]], "relaxed_in": "r²SCAN", "starting_structure": "a calculated one, made by putting other elements into a structure from the Materials Project or the Crystallography Open Database and relaxing it with the learned potential PET-OMat"}, "values": {"plasma_frequency_eV": 1.71, "rms_fermi_velocity_1e5_m_per_s": 1.35, "resistivity_times_mean_free_path_1e-16_ohm_m2": 28.4, "lowest_plasma_frequency_eV": 1.21, "highest_plasma_frequency_eV": 1.92, "resistivity_times_mean_free_path_along_best_axis_1e-16_ohm_m2": 23.4, "resistivity_times_mean_free_path_along_worst_axis_1e-16_ohm_m2": 49.4}, "ground_state": {"method": "r²SCAN", "program": "dft", "energy_above_hull_meV_per_atom": 9, "magnetic_order": "antiferromagnetic", "kind_of_order_is_decided_in_this_method": false}, "notes_on_the_results": {"notes": ["The plasma frequency is 1.92 eV in the ab plane and 1.21 along c, with a root mean square of 1.71. On their own k-mesh, these sums have 0.73 states per eV and atom at the Fermi level.", "The resistivity times λ is 23.4 × 10⁻¹⁶ Ω m² in the ab plane and 49.4 along c, with a harmonic mean of 28.4.", "The remaining notes are on the crystal's structure and ground state.", "The magnetic order is undecided, since the lowest states are too close to rank with confidence. DFT often gives a metal weak moments that the real one lacks, so this one's may not be real."]}, "run_times": {"this_property": ["r²SCAN single point with band energies, 3 runs (16 atoms, 484 k-points, spin-polarised): from 25 s (bands at 56 k-points) to 56 s (bands at 320 k-points) on 16 vCPUs (AMD EPYC), summing to 2.0 min.", "BoltzTraP2, band interpolation and Boltzmann transport, 2 runs (16 atoms, 24 bands): 5 s (56 irreducible k-points) and 6 s (128 irreducible k-points) on 4 vCPUs (AMD EPYC).", "Together these used 33 vCPU-minutes."]}}